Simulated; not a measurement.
{"formula": "ThHg3", "space_group": "P6_3/mmc", "property": "relaxed structure and formation energy", "method": {"name": "r²SCAN", "program": "our DFT code", "known_error": "On alloys and other crystals with few anions or none in our tests, it missed measured formation enthalpies by 0.05 eV per atom and volumes by 1.5% on average. Its competing phases and elements may have used one too. Put on one zero, their energies agreed within 0.13 meV per atom in nine of ten, but about one magnetic run in fifty ended in another state."}, "notes": ["A learned potential took the relaxation's first steps, and DFT finished it. No distortion of lower symmetry was looked for, except any that an order of spins or orbitals brings, so the crystal may be unstable against one.", "The values with spin–orbit coupling rest on a further run, with no atom moved. All the others leave it out. In our tests on ThN and ThTe, the coupling raised the formation energy by 0.01 eV per atom in our DFT code, but by 0.06 and 0.03 in VASP.", "The hull is built from a list of measured and predicted phases of these elements, in the same method. Most of those were relaxed by a learned potential and then loosely by DFT, which in a few left the potential's cell as it was.", "In our tests the cohesive energies of Th to Cm missed by up to 1 eV per atom.", "The states at the Fermi level are averaged over about 0.1 eV.", "The formation energy is relative to fcc Th and solid Hg.", "Thorium has no stable isotope, so this crystal is radioactive."], "values": {"formation_energy_eV_per_atom": -0.311, "energy_above_hull_meV_per_atom": 0, "cohesive_energy_eV_per_atom": 2.14, "band_gap_eV": 0.0, "states_at_fermi_level_per_eV_per_atom": 0.52, "unenhanced_sommerfeld_coefficient_mJ_per_K2_per_mol_of_atoms": 1.22, "density_g_per_cm3": 13.92, "volume_Å3_per_atom": 24.87, "magnetic_order": "none", "formation_energy_with_spin_orbit_eV_per_atom": -0.37, "band_gap_with_spin_orbit_eV": 0.0, "states_at_fermi_level_with_spin_orbit_per_eV_per_atom": 0.54, "dimensions_of_bonding": 3, "is_polar": false, "nearest_neighbours_Å": {"Hg–Hg": 3.13, "Th–Hg": 3.21}, "neighbours": {"Th": "12 Hg (6 at 3.21 and 6 at 3.40 Å) [anticuboctahedron]", "Hg": "8 Hg (4 at 3.13, 2 at 3.29 and 2 at 3.51 Å) and 4 Th (2 at 3.21 and 2 at 3.40 Å) [anticuboctahedron]"}, "lowest_mixture_of_other_formulas": [{"formula": "ThHg5", "space_group": "Cmmm", "share_of_atoms": 0.5, "formation_energy_eV_per_atom": -0.191, "structure_is_from": "Alexandria"}, {"formula": "ThHg2", "space_group": "P6_3/mmc", "share_of_atoms": 0.5, "formation_energy_eV_per_atom": -0.364, "structure_is_from": "the Materials Project"}], "energy_above_that_mixture_meV_per_atom": -34}, "measured": ["Measured at an unlisted temperature: a = 6.716 Å and c = 4.902 Å (Journal of the Less-Common Metals 125, 5, 1986; COD 1522657). The relaxed volume is 3.9% larger. In the measured cell, the relaxed fractional coordinates put every atom within 0.07 Å of its measured place.", "Measured on ThHg3 (Ni3Sn type, P63/mmc): density 14.39 g/cm³ (calculated from X-ray lattice parameters).", "Measured: volume 23.94 Å³/atom (diffraction)."], "structure": {"cell": {"a": 6.798, "c": 4.972}, "sites": [["Th", "2c", "1/3", "2/3", 0.25], ["Hg", "6h", 0.8386, 0.6772, 0.25]], "relaxed_in": "r²SCAN", "before_relaxation": {"source": "a measured one from the Crystallography Open Database", "space_group": "P6_3/mmc", "cell": {"a": 6.716, "c": 4.902}, "sites": [["Th", "2c", "1/3", "2/3", 0.25], ["Hg", "6h", 0.833, 0.666, 0.25]]}}, "notes_on_the_results": {"notes": ["Learned potentials relaxed some other structures of this formula and put them higher, and DFT didn't calculate them. The nearest are in space groups Pm-3m and P-6m2, and are estimated to lie about 65 and 210 meV per atom higher.", "The relaxed crystal is itself among the listed phases, one from the Materials Project, and the Materials Project or the COD lists a sample in its space group.", "No lower state came from starting with parallel or opposed spins."]}, "run_times": {"relaxation_and_ground_state": ["Our DFT code, r²SCAN single point, 12 runs: from 4 s (8 atoms, 288 k-points, light settings) to 45 s (8 atoms, 189 k-points, spin-polarised, light settings) on 4 vCPUs, summing to 3.2 min.", "Our DFT code, r²SCAN single point (8 atoms, 640 k-points): 3 s on one H100 GPU.", "Our DFT code, r²SCAN relaxation (8 atoms, 288 k-points, 4 steps): 14 s on 4 vCPUs (AMD EPYC 9R45).", "Our DFT code, r²SCAN single point with band energies (8 atoms, 288 k-points, bands at 116 k-points): 39 s on 4 vCPUs (AMD EPYC 7R43).", "Our DFT code, r²SCAN single point with density of states (8 atoms, 150 k-points, 1,200-point k-mesh for the density of states): 15 s on 4 vCPUs (Intel Xeon 6975P-C).", "Our DFT code, r²SCAN+SOC single point with density of states (8 atoms, 150 k-points, 1,200-point k-mesh for the density of states): 33 s on 4 vCPUs (AMD EPYC 9R05).", "Together these used 20 vCPU-minutes and 3 s of an H100."]}}